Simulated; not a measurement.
{"formula": "Na5PuO4", "space_group": "C2/m", "property": "relaxed structure and formation energy", "method": {"name": "r²SCAN", "program": "dft", "known_error": "On compounds of Pa to Cm in our tests, with or without rVV10, it missed over 50 measured formation enthalpies by 0.07 to 0.08 eV per atom and 147 volumes by 2.2% on average."}, "notes": ["A learned potential took the relaxation's first steps, and DFT finished it. No distortion of lower symmetry was looked for, except any that an order of spins or orbitals brings, so the crystal may be unstable against one.", "The values with spin–orbit coupling rest on a further run, with no atom moved and the spins started along c. All the others leave it out. With Pa to Cm we haven't tested the coupling's effect on the formation energy against measurement, and it can differ much between functionals and between programs.", "The hull is built from a list of measured and predicted phases of these elements, in the same method. Most of those were relaxed by a learned potential and then loosely by DFT, which in a few left the potential's cell as it was.", "In our tests the cohesive energies of Th to Cm missed by up to 1 eV per atom.", "The density takes Pu's mass number as 244.", "A label such as Na1 counts that element's sites, in the structure's order.", "The formation energy is relative to bcc Na, distorted δ-Pu (not its usual form, antiferromagnetic in r²SCAN, unlike the real metal) and O₂ molecules.", "Our list of phases has no other structure of this formula, so none was compared.", "A partly filled 5f shell has several states in r²SCAN, and a calculation can end in one that is up to 0.1 eV per atom above the lowest, with another gap and another ranking of the magnetic orders.", "The moments on plutonium are the spins alone, without the orbital moment, which opposes the spin and is usually as large or larger. The real moments on plutonium, and their order, may be quite different, or they may vanish.", "Plutonium has no stable isotope, so this crystal is radioactive.", "Its gap is called direct or indirect in the zone of the magnetic cell, which is twice as large as the crystal's primitive cell and folds its bands. r²SCAN puts the filled 5f levels of plutonium too high and the empty ones too low, so the real gap may be much wider than r²SCAN's, as it was by 1.5 to 2 eV in our tests of three dioxides.", "r²SCAN can choose the wrong magnetic order, or give one to a crystal that really has none."], "values": {"formation_energy_eV_per_atom": -1.945, "energy_above_hull_meV_per_atom": 20, "cohesive_energy_eV_per_atom": 3.94, "band_gap_eV": 0.49, "gap_is_direct": false, "least_direct_gap_eV": 0.73, "density_g_per_cm3": 4.19, "volume_Å3_per_atom": 16.77, "magnetic_order": "antiferromagnetic", "kind_of_order_is_decided_in_this_method": true, "net_moment_μB_per_formula_unit": 0.0, "formation_energy_with_spin_orbit_eV_per_atom": -1.958, "band_gap_with_spin_orbit_eV": 0.47, "dimensions_of_bonding": 3, "is_polar": false, "nearest_neighbours_Å": {"Pu–O": 2.16, "Na–O": 2.3}, "neighbours": {"Na1": "4 O at 2.55 Å [NaO₄ square, angles 86 to 94°]", "Na2": "4 O (2 at 2.32, 1 at 2.41 and 1 at 2.43 Å) [NaO₄, with angles of 84, 98 and 176°]", "Na3": "3 O (2 at 2.30 and 1 at 2.34 Å) [NaO₃, with angles of 86 and 99°]", "Pu": "6 O (2 at 2.16 and 4 at 2.33 Å) [PuO₆ octahedron, angles 83 to 97°]", "O1": "1 Pu at 2.16 Å and 5 Na (2 at 2.30, 2 at 2.32 and 1 at 2.41 Å)", "O2": "2 Pu at 2.33 Å and 4 Na (1 at 2.34, 1 at 2.43 and 2 at 2.55 Å)"}, "shortest_distances_of_other_pairs_Å": {"Na–Na": 2.99, "Na–Pu": 3.28, "Pu–Pu": 3.49}, "lowest_mixture_of_other_formulas": [{"formula": "Na2PuO3", "space_group": "C2/c", "share_of_atoms": 0.6, "formation_energy_eV_per_atom": -2.598, "structure_is_by_analogy": true}, {"formula": "Na2O", "space_group": "Fm-3m", "share_of_atoms": 0.3, "formation_energy_eV_per_atom": -1.356, "structure_is_from": "the Materials Project"}, {"formula": "Na", "share_of_atoms": 0.1}], "energy_above_that_mixture_meV_per_atom": 20}, "structure": {"cell": {"a": 14.344, "b": 3.49, "c": 6.797, "beta": 99.65}, "sites": [["Na", "2a", 0, 0, 0], ["Na", "4i", 0.3226, 0, 0.6368], ["Na", "4i", 0.3404, 0, 0.2048], ["Pu", "2c", 0, 0, 0.5], ["O", "4i", 0.1523, 0, 0.572], ["O", "4i", 0.4942, 0, 0.7247]], "relaxed_in": "r²SCAN", "before_relaxation": {"source": "a calculated one from the Alexandria database", "space_group": "C2/m", "cell": {"a": 14.441, "b": 3.491, "c": 6.86, "beta": 100.11}, "sites": [["Na", "2a", 0, 0, 0], ["Na", "4i", 0.324, 0, 0.6444], ["Na", "4i", 0.3379, 0, 0.1968], ["Pu", "2c", 0, 0, 0.5], ["O", "4i", 0.1488, 0, 0.5671], ["O", "4i", 0.4956, 0, 0.7209]]}}, "notes_on_the_results": {"notes": ["Through its 4 O, Na1 shares edges with 2 Na and 2 Pu, and corners with 8 Na (Na–O–Na 87 to 95°) and 4 Pu. Through its 4 O, Na2 shares edges with 3 Na and 2 Pu, and corners with 9 Na (Na–O–Na 87 to 178°) and 1 Pu. Through its 3 O, Na3 shares edges with 1 Na and 2 Pu, and corners with 9 Na (Na–O–Na 87 to 178°). Through its 6 O, Pu shares edges with 10 Na and 2 Pu, and corners with 6 Na.", "Spin–orbit coupling changes the gap by at most a third, and on average narrows the direct gaps by under a third of the least one, so the bands are taken not to be inverted by it."]}, "run_times": {"relaxation_and_ground_state": ["The learned potential PET-OMat, first guess at the structure, which DFT may not use (10 atoms): 10 s on 4 vCPUs (AMD EPYC).", "r²SCAN single point (10 atoms, 60 k-points, spin-polarised): 41 s on 4 vCPUs (Intel Xeon).", "r²SCAN single point, 12 runs (spin-polarised): from 16 s (10 atoms, 288 k-points, light settings) to 1.8 min (20 atoms, 120 k-points) on 16 vCPUs (Intel Xeon), summing to 10 min.", "r²SCAN relaxation (10 atoms, 270 k-points, spin-polarised, 8 steps): 2.4 min on 16 vCPUs (Intel Xeon).", "r²SCAN single point with band energies, 3 runs (20 atoms, spin-polarised): from 31 s (36 k-points, bands at 12 k-points) to 2.1 min (120 k-points, bands at 230 k-points) on 16 vCPUs (Intel Xeon), summing to 3.8 min.", "r²SCAN+SOC single point with band energies, 2 runs (20 atoms, 36 k-points): 3.8 min (bands at 12 k-points) and 18 min (with a search for the band edges over many further k-points) on 16 vCPUs (Intel Xeon).", "Together these used 10 vCPU-hours."]}}